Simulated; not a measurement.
{"material": "amorphous Co₄₅B₃₄Fe₂₁", "nominal_atomic_percent": {"B": 34.0, "Co": 45.0, "Fe": 21.0}, "how_its_cells_were_made": "The learned potential PET-OMat-S 1.0 cooled 4 melts of about 100 atoms (starting temperature 2600 to 2800 K) at 71 to 77 K/ps, with its pressure corrected to DFT's, to 45% of their starting temperature, and then to 300 K in a few ps. VASP, in r²SCAN at one k-point, with collinear spin from a ferromagnetic start, then relaxed each glass's atoms and volume at 0 K. So fast a quench leaves more disorder than a real glass has, and the composition may really crystallise or unmix.", "cell": "Number 1 of 4. One cell's values scatter about the glass's.", "atoms_in_the_cell": {"B": 34, "Co": 44, "Fe": 21}, "structure": {"method": "A learned potential's quench, relaxed in r²SCAN by VASP.", "cubic_cell_side_angstrom": 9.657, "positions_angstrom": {"B": [[7.5, 4.82, 3.28], [1.83, 3.39, 9.44], [3.05, 1.9, 6.56], [4.74, 4.0, 4.2], [4.54, 6.33, 1.04], [3.35, 5.41, 1.94], [8.35, 8.11, 3.85], [5.94, 8.23, 8.54], [0.54, 4.05, 6.23], [4.94, 6.94, 5.63], [5.35, 1.09, 3.04], [8.04, 1.72, 4.18], [4.77, 2.87, 2.74], [7.53, 1.62, 9.59], [8.99, 5.3, 6.86], [1.21, 6.46, 9.49], [9.43, 5.35, 9.59], [7.22, 4.45, 6.59], [0.85, 0.34, 8.18], [9.11, 8.77, 8.74], [5.48, 8.83, 3.51], [0.94, 4.31, 4.39], [2.36, 1.33, 3.22], [8.38, 8.4, 7.07], [0.97, 7.38, 2.21], [2.81, 5.11, 6.99], [2.51, 7.95, 3.23], [3.2, 9.16, 0.53], [4.61, 2.45, 9.23], [1.39, 2.58, 3.95], [6.01, 4.96, 7.66], [3.81, 0.34, 5.74], [7.21, 8.25, 1.51], [0.39, 0.81, 6.48]], "Co": [[1.07, 4.74, 8.12], [1.91, 0.84, 5.18], [2.74, 7.25, 1.36], [3.35, 3.41, 8.04], [5.11, 3.76, 6.23], [4.07, 2.1, 4.57], [1.23, 2.27, 7.56], [6.54, 7.99, 4.99], [2.26, 7.01, 7.68], [5.78, 0.55, 5.03], [6.81, 6.94, 7.2], [8.51, 4.53, 5.04], [7.2, 0.02, 3.07], [7.38, 9.29, 9.62], [1.34, 8.46, 9.39], [8.58, 1.07, 7.9], [7.76, 4.79, 1.29], [9.19, 6.17, 3.14], [1.8, 9.44, 1.99], [3.67, 5.49, 5.14], [9.42, 6.89, 7.99], [5.98, 2.54, 1.04], [9.29, 3.58, 2.98], [0.14, 0.97, 3.31], [0.73, 8.26, 4.16], [5.35, 4.64, 9.49], [8.72, 3.32, 7.32], [5.39, 4.83, 2.33], [2.38, 3.55, 5.69], [7.11, 2.26, 5.95], [3.66, 9.47, 3.71], [4.49, 6.07, 7.4], [6.61, 2.98, 3.62], [8.77, 7.07, 0.65], [3.07, 5.46, 9.37], [0.75, 8.52, 6.56], [1.98, 6.04, 3.44], [7.75, 5.15, 8.58], [4.08, 7.73, 9.09], [4.76, 8.48, 6.85], [9.59, 2.34, 5.3], [2.75, 9.6, 7.5], [4.87, 1.53, 7.15], [3.57, 3.49, 0.99]], "Fe": [[9.12, 8.8, 2.03], [3.86, 1.23, 1.66], [8.08, 1.85, 1.91], [6.41, 6.75, 0.22], [1.35, 2.41, 1.68], [6.55, 2.87, 8.26], [5.12, 8.56, 1.52], [2.47, 1.35, 9.41], [2.85, 7.9, 5.43], [6.89, 6.85, 2.88], [8.62, 6.96, 5.51], [5.01, 0.39, 9.2], [6.21, 5.45, 4.83], [6.73, 9.63, 7.17], [8.49, 0.01, 5.34], [9.65, 0.83, 0.39], [9.19, 3.21, 0.02], [2.87, 3.84, 3.23], [4.42, 6.98, 3.36], [1.19, 5.98, 5.76], [1.2, 4.9, 1.32]]}}, "density": {"method": "The volume that VASP's r²SCAN gave after the learned potential's quench.", "known_error": "Against 31 measured amorphous metals it was 3% high on average, and its root-mean-square error in a change was 9%.", "g_per_cm3": 7.62}}